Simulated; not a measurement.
{"formula": "ErBO3", "space_group": "C2/c", "property": "electronic permittivity and Born charges", "method": {"name": "HSE06 perturbation theory, with the ions held, on the structure from r²SCAN", "program": "our DFT code", "known_error": "In our tests of HSE06 on 19 crystals without moments, the electronic permittivity was typically 2% from the measured one, and at worst 35% too low, but no tested crystal had 4f in the core."}, "notes": ["The indices and the reflectance, at normal incidence, hold well below the gap and above the vibrations, and the polarisability is by Clausius and Mossotti's relation. A single permittivity is a mean over directions, and the single index and the reflectance follow from the mean electronic permittivity. The principal indices are listed lowest first, and the birefringence is their spread.", "Tensors have x along a and y in the plane of a and b, and a Born tensor is that of the atom at its site's listed position, with a row for each direction of the field. An element's sites are numbered in the structure's order.", "The structure's stability wasn't tested in HSE06.", "The remaining notes are on the crystal's structure and ground state.", "Er is calculated as trivalent, with its 4f electrons held in the core, so their moment and levels are left out. Its PAW file is pslibrary's, regenerated with an added f projector that was set by agreement with VASP.", "The gap in r²SCAN is usually too narrow, but the 4f levels that are left out, above all Pr's and Tb's, can really lie inside a wide gap, and make the real one narrower still."], "structure": {"cell": {"a": 11.207, "b": 6.481, "c": 9.479, "beta": 112.79}, "sites": [["Er", "4c", 0.25, 0.25, 0], ["Er", "8f", 0.0855, 0.2442, 0.4994], ["B", "4e", 0, 0.8254, 0.25], ["B", "8f", 0.1205, 0.4617, 0.2467], ["O", "4e", 0, 0.3638, 0.25], ["O", "8f", 0.0487, 0.0651, 0.8929], ["O", "8f", 0.1091, 0.3078, 0.7481], ["O", "8f", 0.1256, 0.4078, 0.1011], ["O", "8f", 0.2235, 0.4066, 0.3892]], "relaxed_in": "r²SCAN", "starting_structure": "a measured one from the Crystallography Open Database"}, "values": {"electronic_permittivity": 3.21, "refractive_index": 1.79, "principal_refractive_indices": [1.787, 1.787, 1.803], "birefringence": 0.017, "reflectance_below_the_gap": 0.08, "electronic_polarisability_Å3_per_formula_unit": 5.36, "electronic_permittivity_tensor": [[3.19, 0, 0.01], [0, 3.19, 0], [0.01, 0, 3.25]], "born_charges_e": [{"site": "Er1", "mean": 3.82, "tensor": [[4.07, -0.32, 0.25], [-0.32, 3.67, -0.13], [0.17, -0.09, 3.71]]}, {"site": "Er2", "mean": 3.76, "tensor": [[3.7, -0.15, -0.06], [-0.15, 3.88, -0.05], [-0.05, -0.04, 3.71]]}, {"site": "B1", "mean": 2.44, "tensor": [[2.18, 0, 0.01], [0, 2.25, 0], [0, 0, 2.88]]}, {"site": "B2", "mean": 2.45, "tensor": [[2.24, -0.03, -0.01], [-0.03, 2.2, 0], [-0.01, 0, 2.91]]}, {"site": "O1", "mean": -1.99, "tensor": [[-2.49, 0, 0.01], [0, -1.32, 0], [0, 0, -2.16]]}, {"site": "O2", "mean": -2.1, "tensor": [[-1.79, 0.02, -0.02], [-0.02, -2.33, 0.57], [-0.02, 0.6, -2.19]]}, {"site": "O3", "mean": -2.0, "tensor": [[-1.63, -0.51, -0.01], [-0.51, -2.21, 0.01], [0.01, 0, -2.17]]}, {"site": "O4", "mean": -2.13, "tensor": [[-2.21, 0.24, 0.48], [0.24, -1.93, -0.28], [0.51, -0.3, -2.25]]}, {"site": "O5", "mean": -2.1, "tensor": [[-2.19, 0.26, -0.51], [0.22, -1.91, 0.29], [-0.53, 0.31, -2.22]]}]}, "measured": ["Measured on ErBO3 (phase not stated): refractive index 1.816 (at 589 nm, middle principal value).", "Measured on ErBO3 (phase not stated): refractive index 1.825 (at 589 nm, greatest principal value)."], "ground_state": {"method": "r²SCAN", "program": "our DFT code", "energy_above_hull_meV_per_atom": 0, "magnetic_order_without_4f_moments": "none"}, "run_times": {"this_property": ["Our DFT code, HSE06 single point (30 atoms, 15 k-points): 74 s on 16 vCPUs (Intel Xeon).", "Our DFT code, HSE06 DFPT permittivity and Born charges with their ground state (30 atoms, 15 k-points): 8.3 min on 16 vCPUs (AMD EPYC).", "Together these used 2.6 vCPU-hours."]}}